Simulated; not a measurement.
{"formula": "Ba8Pd3Cu", "space_group": "R-3m", "property": "relaxed structure and formation energy", "method": {"name": "r²SCAN+rVV10", "program": "dft", "known_error": "On layered crystals in our tests, it missed measured formation enthalpies by 0.08 eV per atom and volumes by 1.9% on average. Its competing phases and elements may have used any of our builds. Put on one zero, their energies agreed within 0.13 meV per atom in nine of ten, but about one magnetic run in fifty ended in another state."}, "notes": ["A learned potential took the relaxation's first steps, and DFT finished it. No distortion of lower symmetry was looked for, except any that an order of spins or orbitals brings, so the crystal may be unstable against one.", "The hull is built from a list of measured and predicted phases of these elements, in the same method. Most of those were relaxed by a learned potential and then loosely by DFT, which in a few left the potential's cell as it was.", "In our tests the cohesive energies of 22 transition metals missed by 0.4 eV per atom on average, and a compound carries its elements' errors in proportion.", "The states at the Fermi level are averaged over about 0.1 eV.", "A label such as Ba1 counts that element's sites, in the structure's order.", "The formation energy is relative to bcc Ba, fcc Pd (ferromagnetic in r²SCAN+rVV10, unlike the real metal; the moments lower that metal by about 10 meV per Pd atom) and fcc Cu.", "Our list of phases has no other structure of this formula, so none was compared.", "r²SCAN+rVV10 can give a metal moments that are too large, or that the real one lacks, and can choose the wrong order."], "caution": "Some of these results are doubtful; see the notes after them.", "values": {"formation_energy_eV_per_atom": -0.291, "energy_above_hull_meV_per_atom": 27, "cohesive_energy_eV_per_atom": 3.23, "band_gap_eV": 0.0, "states_at_fermi_level_per_eV_per_atom": 0.64, "unenhanced_sommerfeld_coefficient_mJ_per_K2_per_mol_of_atoms": 1.52, "density_g_per_cm3": 4.61, "volume_Å3_per_atom": 44.49, "magnetic_order": "ferromagnetic", "kind_of_order_is_decided_in_this_method": false, "net_moment_μB_per_formula_unit": 0.81, "dimensions_of_bonding": 2, "is_polar": false, "nearest_neighbours_Å": {"Ba–Pd": 3.14, "Ba–Cu": 3.21}, "neighbours": {"Ba1": "3 Pd at 3.17 Å", "Ba2": "2 Pd at 3.14 Å and 1 Cu at 3.21 Å", "Pd": "6 Ba (4 at 3.14 and 2 at 3.17 Å) [octahedron, angles 86 to 94°]", "Cu": "6 Ba at 3.21 Å [octahedron, angles 86 to 94°]"}, "lowest_mixture_of_other_formulas": [{"formula": "Ba10Pd3", "space_group": "C2", "share_of_atoms": 0.521, "formation_energy_eV_per_atom": -0.3, "structure_is_from": "our own calculations"}, {"formula": "Ba2Pd", "space_group": "R3m", "share_of_atoms": 0.389, "formation_energy_eV_per_atom": -0.415, "structure_is_from": "OQMD"}, {"formula": "BaCu13", "space_group": "Fm-3c", "share_of_atoms": 0.09, "formation_energy_eV_per_atom": -0.004, "structure_is_from": "the Materials Project"}], "energy_above_that_mixture_meV_per_atom": 27}, "structure": {"cell": {"a": 9.217, "c": 21.769}, "sites": [["Ba", "6c", 0, 0, 0.2458], ["Ba", "18h", 0.1636, 0.8364, 0.0879], ["Pd", "9d", 0.5, 0, 0.5], ["Cu", "3b", 0, 0, 0.5]], "relaxed_in": "r²SCAN+rVV10", "before_relaxation": {"source": "a calculated one from the Alexandria database", "space_group": "R-3m", "cell": {"a": 9.363, "c": 22.4}, "sites": [["Ba", "6c", 0, 0, 0.2444], ["Ba", "18h", 0.1639, 0.8361, 0.0892], ["Pd", "9d", 0.5, 0, 0.5], ["Cu", "3b", 0, 0, 0.5]]}}, "notes_on_the_results": {"notes": ["The strongest bonds, judged by their lengths, form layers, and the shortest contact between those is Ba–Ba at 4.63 Å.", "The relaxed crystal is itself among the listed phases, one from Alexandria.", "The magnetic order is undecided, since no order with opposed spins was tried."]}, "run_times": {"relaxation_and_ground_state": ["The learned potential PET-MAD, first guess at the structure, which DFT may not use (12 atoms): 15 s on 4 vCPUs (Intel Xeon).", "r²SCAN+rVV10 single point, 2 runs (12 atoms): 16 s (4×4×4 k-mesh, light settings) and 25 s (3×3×3 k-mesh, spin-polarised) on 4 vCPUs (AMD EPYC).", "r²SCAN+rVV10 single point, 2 runs (12 atoms, 4×4×4 k-mesh, spin-polarised, light settings): 11 to 15 s each on 16 vCPUs (AMD EPYC).", "r²SCAN+rVV10 relaxation, 4 runs (12 atoms): from 18 s (80 k-points, 6 steps) to 39 s (80 k-points, spin-polarised, 6 steps) on 16 vCPUs (AMD EPYC), summing to 2.0 min.", "r²SCAN+rVV10 single point with band energies (12 atoms, 6×6×6 k-mesh, bands at 60 k-points, spin-polarised): 43 s on 16 vCPUs (AMD EPYC).", "Together these used 54 vCPU-minutes."]}}